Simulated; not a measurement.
{"formula": "ScCu2Zn2", "space_group": "I4/mmm", "property": "relaxed structure and formation energy", "method": {"name": "r²SCAN", "program": "dft", "known_error": "On alloys and other crystals with few anions or none in our tests, it missed measured formation enthalpies by 0.05 eV per atom and volumes by 1.5% on average. Its competing phases and elements may have used any of our builds. Put on one zero, their energies agreed within 0.13 meV per atom in nine of ten, but about one magnetic run in fifty ended in another state."}, "notes": ["A learned potential took the relaxation's first steps, and DFT finished it. No distortion of lower symmetry was looked for, except any that an order of spins or orbitals brings, so the crystal may be unstable against one.", "The hull is built from a list of measured and predicted phases of these elements, in the same method. Most of those were relaxed by a learned potential and then loosely by DFT, which in a few left the potential's cell as it was.", "In our tests the cohesive energies of 22 transition metals missed by 0.4 eV per atom on average, and a compound carries its elements' errors in proportion.", "The states at the Fermi level are averaged over about 0.1 eV.", "The formation energy is relative to hcp Sc (ferromagnetic in r²SCAN, unlike the real metal; the moments lower that metal by about 40 meV per Sc atom), fcc Cu and hcp Zn.", "Our list of phases has no other structure of this formula, so none was compared."], "structure": {"cell": {"a": 3.664, "c": 11.374}, "sites": [["Sc", "2a", 0, 0, 0], ["Cu", "4e", 0, 0, 0.3973], ["Zn", "4d", 0, 0.5, 0.25]], "relaxed_in": "r²SCAN", "before_relaxation": {"source": "a calculated one from the Alexandria database", "space_group": "I4/mmm", "cell": {"a": 3.674, "c": 11.715}, "sites": [["Sc", "2a", 0, 0, 0], ["Cu", "4e", 0, 0, 0.3989], ["Zn", "4d", 0, 0.5, 0.25]]}}, "values": {"formation_energy_eV_per_atom": -0.19, "energy_above_hull_meV_per_atom": 101, "cohesive_energy_eV_per_atom": 3.14, "band_gap_eV": 0.0, "states_at_fermi_level_per_eV_per_atom": 0.47, "unenhanced_sommerfeld_coefficient_mJ_per_K2_per_mol_of_atoms": 1.11, "density_g_per_cm3": 6.59, "volume_Å3_per_atom": 15.27, "magnetic_order": "none", "dimensions_of_bonding": 3, "is_polar": false, "nearest_neighbours_Å": {"Cu–Cu": 2.34, "Cu–Zn": 2.48, "Sc–Cu": 2.84}, "neighbours": {"Sc": "8 Cu at 2.84 Å, 8 Zn at 3.38 Å and 4 Sc at 3.66 Å", "Cu": "1 Cu at 2.34 Å, 4 Zn at 2.48 Å and 4 Sc at 2.84 Å", "Zn": "4 Cu at 2.48 Å and 4 Zn at 2.59 Å"}, "lowest_mixture_of_other_formulas": [{"formula": "Sc2Cu7Zn3", "space_group": "Cm", "share_of_atoms": 0.549, "formation_energy_eV_per_atom": -0.251, "structure_is_from": "our own calculations"}, {"formula": "Sc6Cu7Zn16", "space_group": "Fm-3m", "share_of_atoms": 0.331, "formation_energy_eV_per_atom": -0.318, "structure_is_by_analogy": true}, {"formula": "ScZn2", "space_group": "P6/mmm", "share_of_atoms": 0.12, "formation_energy_eV_per_atom": -0.407, "structure_is_by_analogy": true}], "energy_above_that_mixture_meV_per_atom": 101}, "notes_on_the_results": {"notes": ["No lower state came from starting with parallel or opposed spins."]}, "run_times": {"relaxation_and_ground_state": ["The learned potential PET-MAD, first guess at the structure, which DFT may not use (5 atoms): 17 s on 4 vCPUs (AMD EPYC).", "r²SCAN single point, 10 runs: from 7 s (5 atoms, 392 k-points, light settings) to 21 s (10 atoms, 200 k-points, spin-polarised, light settings) on 4 vCPUs (Intel Xeon), summing to 2.0 min.", "r²SCAN single point (10 atoms, 288 k-points, spin-polarised, light settings): 14 s on 16 vCPUs (Intel Xeon).", "r²SCAN relaxation, 2 runs (5 atoms): 13 s (512 k-points, 4 steps) and 20 s (1,125 k-points, 5 steps) on 4 vCPUs (Intel Xeon).", "r²SCAN single point with band energies (5 atoms, 576 k-points, bands at 256 k-points): 20 s on 4 vCPUs (Intel Xeon).", "Together these used 16 vCPU-minutes."]}}